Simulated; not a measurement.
{"fragment": "O2", "formula": "O2", "covered_by": "CH2CHCH2*, 2 in the cell, or 1.9 a nm²", "face": "Ir(111)", "about": "Part of a network of reactions for the thermal atomic layer deposition of Ir on itself. The slab was cut from the crystal at rev-vdW-DF2's lattice (a = 3.859 Å), and is 11.1 Å thick, with its lowest 67% of atoms held. In rev-vdW-DF2's tests of this slab with Cl, CO and an adatom, a finer k-mesh than the energies' moved an energy of adsorption by up to 0.02 eV (1.0%), a wider cell (where the site was the same) by 0.05 eV (2.3%), and more held layers by 0.06 eV (2.9%), where the percentages are of those energies' mean size.", "method": "Plane-wave PAW DFT in our DFT code. rev-vdW-DF2 made the structures and vibrations, from starts that learned potentials proposed, and r²SCAN+rVV10, optB88-vdW and RPBE are single points on those structures. optB88-vdW is close kin to rev-vdW-DF2, so their agreement shows little. RPBE has no dispersion, so it binds large fragments too weakly, to the slab and to each other. A star marks what is adsorbed. Energies are electronic, with no zero-point energy unless they say so. PET-MAD ran with D3 dispersion. The slab is Ir96, with its lowest 64 atoms held, in a cell of 1.03 nm² by 27.5 Å, with a dipole correction. Its k-mesh is 2×2 shifted for structures and 3×3 shifted for energies, which are extrapolated from a Gaussian smearing of 0.2 eV. Each energy had a search for lower electronic states. rev-vdW-DF2's also tested for a magnet, and the other methods have spin only where it found one. In a bond or a structure the slab's atoms are marked (s) and the layer's (l), and z is from the slab's highest atom under the layer alone. Atoms count as bonded within 1.22 times the sum of their covalent radii plus 0.1 Å, and hollows of different stacking aren't told apart. Wavenumbers are with the slab held still, so by the reduced mass the stretch of a bond to one of its atoms is too low, by up to about half where that atom is much the lighter. The layer is held still too, so the stretch of a heavy atom's bond to one of its light atoms can be several times too low. The layer's copies are spectators, and whatever the equation names is added to them. Every structure has that same count, which stay whole on the slab but are arranged anew, and its energy is taken against the layer alone, as its own search arranged it, which needn't be the lowest way. What is added can squeeze the spectators into the rest of a small cell, which can cost more than on a wide face at this coverage. Only a metal atom that is added, bare or in a complex, may bond to spectators, and not if one of its ligands is their like. Any other bond to one counts as another species, and so as another step. Whether such a layer would form, or last at a process's temperature, isn't tested here.", "the_layer_alone_in_rev-vdW-DF2": {"copies_by_their_bonds": {"C to 1 Ir (×3)": 2}}, "known_errors": ["Against 9 binding energies of H, O and small molecules on Ru, Rh and Ir, derived from measurements, the mean absolute error was 0.33 eV (29% of the mean size) in rev-vdW-DF2, 0.49 (43%) in r²SCAN+rVV10, 0.33 (29%) in optB88-vdW and 0.29 (25%) in RPBE. In rev-vdW-DF2, all of them were too strong. RPBE's error is mostly that of NH₃ and two alkanes, which it binds too weakly or not at all. In rev-vdW-DF2, 7 differences between them of over 0.2 eV (0.61 on average) were 25% off, and 100% had the right sign. So rev-vdW-DF2 missed our pass mark (0.2 eV and 25%, with differences under 50% off and 85% right in sign). Trends between faces are barely tested. No measured case had a halogen, a precursor or a large ligand, or was on Mo or a compound.", "That check is of clean faces. Among spectators only two values were checked, water's binding among O on Ru and CO's barrier to burning among O on Rh (with 0.44 of a layer, against the measured 0.5), and the mean absolute error was 0.18 eV (20% of the mean size) in rev-vdW-DF2, 0.33 (37%) in r²SCAN+rVV10, 0.18 (21%) in optB88-vdW and 0.27 (30%) in RPBE. These are too few for a pass.", "A lower arrangement may exist. A fragment that is no step's reactant has seldom had such a start.", "Of 161 random states and tops on covered faces, a search twice as long from another seed found one lower by over 0.1 eV for 29 (18%), by 1.12 eV at most, and only a higher one for 25. It found one for 1 of the 2 that had none.", "In 14 random cases with no spin in the narrower cells, VASP's r²SCAN+rVV10 gave the saddles' heights over their two ends within 0.008 eV of this program's on average (1.0% of their mean size), and 0.04 eV at worst."], "search": "The learned potential PET-MAD relaxed 56 starts, and then 32 changes to the lowest. The starts brought the free molecule down onto the layer or into a hole in it, or took its poses from the clean face, so a lower form may lie behind a barrier. Some were set aside, as it bonded to a spectator (4 starts). Another learned potential relaxed the lowest again. DFT relaxed 5 of the proposed structures.", "reaction": "O2(g) → O2*", "its_energy_eV": {"covered": {"rev-vdW-DF2": -1.75, "r²SCAN+rVV10": -1.71, "optB88-vdW": -1.78, "RPBE": -0.91, "range": "0.87 eV, 57% of their mean size (0.07 eV without RPBE)", "signs": "agree"}, "clean": {"rev-vdW-DF2": -1.59, "r²SCAN+rVV10": -1.55, "optB88-vdW": -1.61, "RPBE": -0.87}}, "rise_from_the_clean_face_eV": {"rev-vdW-DF2": -0.16, "r²SCAN+rVV10": -0.17, "optB88-vdW": -0.18, "RPBE": -0.04, "range": "0.14 eV, 102% of their mean size (0.02 eV without RPBE)", "signs": "agree"}, "in_rev-vdW-DF2": {"bonded": "O to 1 Ir (×2)", "bonded_on_the_clean_face": "O to 1 Ir (×2)", "bonds_to_the_slab_Å": {"O1–Ir(s)": [1.98], "O2–Ir(s)": [1.98]}, "own_bonds_Å": {"O1–O2": 1.44}, "bader_charge_e": -0.78, "bader_charges_e": {"O1": -0.38, "O2": -0.4}, "work_function_eV": {"the_layer_alone": 4.49, "with_it": 4.74}, "wavenumbers_cm-1": "146 232 259 433 566 646", "to_the_nearest_spectators_Å": ["O2–H(l) 2.34", "O2–H(l) 2.42"], "structure_Å": "O1 0.00 0.00 1.78; O2 -0.68 -1.26 1.76; Ir(s) 0.32 0.56 -0.10; Ir(s) -1.02 -1.77 -0.12; H(l) 0.59 -3.13 2.35; H(l) -2.80 -0.14 2.13"}, "run_times": ["a search for a fragment's layers with the learned potential PET-MAD (152 atoms): 3,305 s on 16 vCPUs (AMD EPYC).", "anneals by molecular dynamics, and relaxations with a learned potential, and not DFT (112 atoms): 85 s on one shared H100.", "relaxations with a learned potential, and not DFT, 2 runs (112 to 114 atoms): 1 to 2 s each on one shared H100.", "rev-vdW-DF2 relaxation of a slab in our DFT code, 9 runs (112 to 114 atoms): 121 to 1,235 s each on 16 vCPUs (AMD EPYC, Intel Xeon).", "rev-vdW-DF2 single point on a slab in our DFT code, with a search for lower electronic states, 4 runs (112 to 114 atoms): 60 to 976 s each on 16 vCPUs (AMD EPYC, Intel Xeon).", "a search for a fragment's poses with the learned potential PET-MAD (98 atoms): 191 s on 16 vCPUs (AMD EPYC).", "a search for a fragment's poses among spectators with the learned potential PET-MAD (114 atoms): 267 s on 16 vCPUs (AMD EPYC).", "r²SCAN+rVV10 single point on a slab in our DFT code, with a search for lower electronic states, 2 runs (112 to 114 atoms): 234 to 484 s each on 16 vCPUs (AMD EPYC, Intel Xeon).", "optB88-vdW single point on a slab in our DFT code, with a search for lower electronic states, 2 runs (112 to 114 atoms): 84 to 118 s each on 16 vCPUs (AMD EPYC, Intel Xeon).", "RPBE single point on a slab in our DFT code, with a search for lower electronic states, 2 runs (112 to 114 atoms): 62 to 91 s each on 16 vCPUs (AMD EPYC, Intel Xeon).", "rev-vdW-DF2 force constants of an adsorbate by finite differences in our DFT code (114 atoms): 403 s on 16 vCPUs (AMD EPYC)."]}